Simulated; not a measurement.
{"formula": "MgF2", "space_group": "Pbcn", "property": "dielectric response", "method": {"name": "r²SCAN perturbation theory, at 0 K", "program": "dft", "known_error": "In our tests against measurements, in r²SCAN, electronic permittivities of main-group and closed-shell compounds were typically 4% too high (65 crystals), and static ones under 20 were 4% off (85, mostly measured at room temperature)."}, "notes": ["The indices and the reflectance, at normal incidence, hold well below the gap and above the vibrations, and the polarisability is by Clausius and Mossotti's relation. A single permittivity is a mean over directions, and the single index and the reflectance follow from the mean electronic permittivity. The principal indices are listed lowest first, and the birefringence is their spread.", "Tensors have x along a and y in the plane of a and b, and a Born tensor is that of the atom at its site's listed position, with a row for each direction of the field.", "The listed frequencies are harmonic, at Γ and transverse, with each degenerate set given once. Stability away from Γ wasn't calculated.", "The remaining notes are on the crystal's structure and ground state.", "The gap of a halide in r²SCAN is typically 25 to 35% too narrow, by our tests."], "structure": {"cell": {"a": 4.582, "b": 5.554, "c": 5.045}, "sites": [["Mg", "4c", 0, 0.1565, 0.25], ["F", "8d", 0.2297, 0.1151, 0.5822]], "relaxed_in": "r²SCAN", "starting_structure": "a calculated one from the Materials Cloud three-dimensional crystals database, as copied in the data set Massive Atomic Diversity"}, "values": {"static_permittivity": 5.41, "electronic_permittivity": 1.97, "ionic_permittivity": 3.44, "refractive_index": 1.4, "principal_refractive_indices": [1.397, 1.402, 1.407], "birefringence": 0.009, "reflectance_below_the_gap": 0.028, "electronic_polarisability_Å3_per_formula_unit": 1.87, "static_permittivity_tensor": [[5.54, 0, 0], [0, 5.33, 0], [0, 0, 5.34]], "electronic_permittivity_tensor": [[1.95, 0, 0], [0, 1.97, 0], [0, 0, 1.98]], "born_charges_e": [{"site": "Mg", "mean": 2.01, "tensor": [[1.98, 0, -0.02], [0, 2.02, 0], [-0.01, 0, 2.05]]}, {"site": "F", "mean": -1.01, "tensor": [[-0.99, -0.16, -0.1], [-0.16, -1.01, 0.01], [-0.09, 0.02, -1.02]]}], "infrared_active_frequencies_cm-1": [161, 206, 261, 275, 304, 404, 406, 427, 433, 440, 455], "permittivity_that_each_adds": [0.24, 0.55, 0.53, 0.13, 0.26, 0.07, 0.32, 0.47, 0.15, 0.27, 0.44], "other_optical_frequencies_cm-1": [149, 188, 232, 242, 245, 254, 256, 283, 285, 300, 316, 334, 335, 390, 400, 410, 440, 455, 477, 493, 510, 525], "highest_polar_longitudinal_frequency_cm-1": 625}, "measured": ["Measured on MgF2 (rutile, P42/mnm): electronic permittivity 1.91.", "Measured on MgF2 (rutile, P42/mnm): electronic permittivity 1.9.", "Measured on MgF2 (P42/mnm): highest zone-centre phonon 515 cm⁻¹ (polarized Raman scattering at room temperature).", "Measured on MgF2 (rutile, P42/mnm): highest zone-centre phonon 511.2 cm⁻¹ (single crystal, 300 K, Raman spectroscopy).", "Measured on MgF2 (P42/mnm): refractive index 1.38 (at 500 nm).", "Measured on MgF2 (tetragonal, P42/mnm): refractive index 1.38 (anisotropic).", "Measured on MgF2 (P42/mnm): size of the birefringence 0.012 (single crystal, at 589.3 nm).", "Measured on MgF2 (P42/mnm): size of the birefringence 0.012 (single crystal, green light, optically positive).", "Measured on MgF2 (phase not stated): static permittivity 5.5 (radar frequency).", "Measured on MgF2 (P42/mnm): static permittivity 5 (bulk value).", "Measured on MgF2 (phase not stated): static permittivity 5.5 (at radar frequencies)."], "ground_state": {"method": "r²SCAN", "program": "dft", "energy_above_hull_meV_per_atom": 7, "magnetic_order": "none"}, "notes_on_the_results": {"notes": ["Of the 3.44 that the ions add to the mean permittivity, 0.55 comes from the vibration at 206 cm⁻¹ (kinetic energy 79% F and 21% Mg), 0.53 from that at 261 cm⁻¹ (79% F and 21% Mg) and 0.47 from that at 427 cm⁻¹ (63% Mg and 37% F). The lowest vibration that adds 0.1 or more is at 161 cm⁻¹ (93% F), and adds 0.24. The polar vibrations' mean frequency, weighted by what each adds and taken over inverse squares, is 281 cm⁻¹.", "The lowest optical vibration's kinetic energy is 97% F, and the highest one's 76% F and 24% Mg.", "The structure's symmetry forbids piezoelectricity.", "The remaining notes are on the crystal's structure and ground state.", "The crystal lies 7 meV per atom above another structure of this formula, one from the Materials Project in space group P4_2/mnm."]}, "run_times": {"this_property": ["r²SCAN DFPT Γ-point phonons, permittivity and Born charges with their ground state (12 atoms, 72 k-points, further k-points of its own for the field's response): 13 s on 16 vCPUs (AMD EPYC)."]}}